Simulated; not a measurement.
{"formula": "CsNiCuH6", "space_group": "P312", "property": "effective masses", "method": {"name": "r²SCAN without spin–orbit coupling or phonons, as the bare bands' conductivity masses, averaged over each edge's carriers at 300 K", "program": "The DFT code and BoltzTraP2 26.3.1", "known_error": "We have no test on the edges of a gap that may lie between d levels, whose masses depend strongly on the functional."}, "notes": ["A carrier's mass is the harmonic mean over directions.", "The distance to the next band is the least at one k-point, among the states within 0.1 eV of the edge.", "Coordinates of k are in the reciprocal axes of the conventional cell."], "caution": "Some of these results are doubtful; see the notes after them.", "values": {"electron_mass_mₑ": 0.53, "electron_masses_by_direction_mₑ": {"in the ab plane": 0.39, "along c": 1.9}, "electron_density_of_states_mass_mₑ": 1.0, "effective_density_of_conduction_states_at_300_K_per_cm3": 2.5e+19, "conduction_bottom_at": "near k = (0.33, 0.33, 0.05)", "distance_to_the_next_conduction_band_eV": 2.62, "hole_mass_mₑ": 0.83, "hole_masses_by_direction_mₑ": {"in the ab plane": 0.57, "along c": 9.2}, "hole_density_of_states_mass_mₑ": 1.9, "effective_density_of_valence_states_at_300_K_per_cm3": 6.4e+19, "valence_top_at": "near k = (0, 0, 0.43)", "distance_to_the_next_valence_band_eV": 0.0}, "structure": {"cell": {"a": 4.504, "c": 6.199}, "sites": [["Cs", "1a", 0, 0, 0], ["Ni", "1d", "1/3", "2/3", 0.5], ["Cu", "1f", "2/3", "1/3", 0.5], ["H", "6l", 0.0304, 0.4081, 0.3605]], "relaxed_in": "r²SCAN", "starting_structure": "a calculated one from the Alexandria database"}, "ground_state": {"method": "r²SCAN", "program": "dft", "energy_above_hull_meV_per_atom": 39, "magnetic_order": "none"}, "notes_on_the_results": {"notes": ["The gap of these bands, 0.74 eV, is well under HSE06's with spin–orbit coupling, 1.48, but HSE06 can overstate the gaps of such compounds, so either may be the nearer.", "The remaining notes are on the crystal's structure and ground state.", "At its size, the gap in r²SCAN is typically 20 to 40% too narrow, by our tests, and can be under half the real one."]}, "run_times": {"this_property": ["r²SCAN single point with band energies, 2 runs (9 atoms, 245 k-points): 11 s (bands at 69 k-points) and 11 s (bands at 2 k-points) on 4 vCPUs (Intel Xeon).", "r²SCAN single point with band energies, 4 runs (9 atoms, 245 k-points): from 8 s (bands at 226 k-points) to 12 s (bands at 320 k-points) on 16 vCPUs (Intel Xeon), summing to 39 s.", "BoltzTraP2, band interpolation and Boltzmann transport (9 atoms, 3 bands, 505 irreducible k-points): 9 s on 4 vCPUs (AMD EPYC).", "Together these used 12 vCPU-minutes."]}}